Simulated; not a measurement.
{"formula": "CoAs3", "space_group": "Im-3", "property": "relaxed structure and ground state", "method": {"name": "r²SCAN+D4", "program": "dft", "in_general": "The crystal is relaxed with density functional theory in a plane-wave PAW code, using r²SCAN+D4, with spin. That is r²SCAN, a meta-GGA functional, with the D4 correction for dispersion forces. DFT starts from a learned potential's guess (PET-MAD or PET-OMat) where that lies near the starting structure, and from the starting structure too where the guess goes far. A few collinear magnetic orders are tried wherever a moment survives, and the relaxation keeps the starting symmetry unless such an order lowers it. All this is at 0 K, for perfectly ordered crystals, without zero-point energy, spin–orbit coupling or a Hubbard U. D4 adds an attraction between pairs of atoms, whose strength goes by their elements, their numbers of neighbours and their estimated charges, and a term for triples. For many elements the pairs' strength can change abruptly with the number of neighbours, which put steps of up to 40 meV per atom in the energies of their measured crystals as we scaled the cells. Such steps turned up with Be, Na, Mg, K, Ca, Cr, Mn, Fe, Co, Ni, Rb, Sr, Tc, Ru, Pd, In, Sn, Cs, Ba, Eu, Re, Os, Tl and Pb, though seldom with some of them. Smaller ones, of up to about 7 meV per atom, also turned up with some of the other elements, most often Mo and W.", "caveats": ["r²SCAN puts the magnetic metals Cr, Fe and Co too low in energy beside many of their compounds, so one that has been made can seem unstable, most of all where that element is among its competing phases. In our tests, the formation energies of CoSb, Co₂P, Zr₂Co, HfCo₂, FeGe, FeSi and Cr₃Si lay about 0.1 to 0.2 eV per atom above measured ones, but those of Pt's alloys with Cr or Fe (CrPt₃, FePt, FePt₃ and Fe₃Pt) lay about as far below."]}, "notes": ["r²SCAN puts the magnetic metals Cr, Fe and Co too low in energy beside many of their compounds, so one that has been made can seem unstable, most of all where that element is among its competing phases. In our tests, the formation energies of CoSb, Co₂P, Zr₂Co, HfCo₂, FeGe, FeSi and Cr₃Si lay about 0.1 to 0.2 eV per atom above measured ones, but those of Pt's alloys with Cr or Fe (CrPt₃, FePt, FePt₃ and Fe₃Pt) lay about as far below.", "The dispersion term of r²SCAN+D4 can change abruptly with an atom's number of neighbours. As we scaled measured crystals' cells, this put steps of up to 9 meV per atom in the energies of some with Co. We didn't check this crystal or its elements' references for such a step. One could make its cell and energy wrong."], "structure": {"cell": {"a": 8.17}, "sites": [["Co", "8c", 0.25, 0.25, 0.25], ["As", "24g", 0, 0.1507, 0.3416]], "relaxed_in": "r²SCAN+D4", "starting_structure": "a measured one from the Crystallography Open Database", "before_relaxation": {"space_group": "Im-3", "cell": {"a": 8.195}, "sites": [["Co", "8c", 0.25, 0.25, 0.25], ["As", "24g", 0, 0.1503, 0.3431]]}}, "values": {"volume_Å3_per_atom": 17.04, "density_g_per_cm3": 6.91, "formation_energy_eV_per_atom": -0.312, "band_gap_eV": 0.22, "least_direct_gap_eV": 0.22, "magnetic_order": "none"}, "measured": ["Measured at an unlisted temperature: a = 8.195 Å (Mandel and Donohue, Acta Crystallographica B 27, 2288, 1971; COD 2106188). The relaxed volume is 0.9% smaller. In the measured cell, the relaxed fractional coordinates put every atom within 0.02 Å of its measured place."], "notes_on_the_results": {"notes": ["Relaxed CoAs₃: space group Im-3, 16 atoms in the primitive cell, 17.04 Å³ per atom, 6.91 g/cm³", "Neighbours: Co has 6 As at 2.32 Å [CoAs₆ octahedron, angles 85 to 95°]. As has 2 Co at 2.32 Å and 2 As at 2.46 and 2.59 Å.", "Formation energy: −0.312 eV per atom, from ferromagnetic fcc Co (space group Fm-3m; r²SCAN+D4 puts this form 26 meV per atom lower than hcp Co) and grey As (space group R-3m).", "Magnetism: no moments survive from a start with parallel spins.", "Band gap (r²SCAN+D4): 0.22 eV, direct, at Γ."]}, "run_times": {"this_calculation": ["r²SCAN+D4 single point, 4 runs (16 atoms): from 5 s (4×4×4 k-mesh, light settings) to 18 s (32 k-points, spin-polarised) on 4 vCPUs (AMD EPYC), summing to 46 s.", "r²SCAN+D4 relaxation (16 atoms, 4×4×4 k-mesh, 5 steps): 26 s on 4 vCPUs (AMD EPYC).", "r²SCAN+D4 single point with band energies, 3 runs (16 atoms, 5×5×5 k-mesh): from 11 s (bands at 16 k-points) to 17 s (bands at 35 k-points) on 4 vCPUs (AMD EPYC), summing to 41 s.", "Together these used 7.5 vCPU-minutes."]}}